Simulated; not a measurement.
{"formula": "LuTaO4", "space_group": "P2/c", "property": "point defect", "of": {"defect": "interstitial Ta"}, "method": {"name": "HSE06 supercell at one k-point, with the atoms held where r²SCAN left them after a search in PBEsol, and corrected for its size", "program": "VASP 6.6.1, with our DFT code for the band gap and the permittivities, and pydefect 0.10.1 for the correction", "known_error": "This sort of defect wasn't checked systematically, but donors' levels deeper than 0.1 eV were 0.3 eV from measured ones on average, and anion vacancies' 0.5 eV."}, "notes": ["Charges from +5 to −1 were calculated, in a supercell of 96 atoms whose images lie 10.9 Å apart. There, at one mean-value k-point, away from Γ, VASP relaxed 18 defect structures with PBEsol, and then, with r²SCAN, the best at each charge that the defect held. A relaxation stops, often at its first step in the second functional, once it is predicted to gain under 4 meV more in the first or 8 meV in the second, and that gain is counted. One that runs out of steps may have up to 50 meV left. The size correction (after Kumagai and Oba) uses a static permittivity of 14 to 26 by axis.", "Each charge's spin was chosen in PBEsol, at a k-point that splits degenerate levels, so a higher one may be the true one. Only its likeliest places were calculated, so a lower one may have been missed. Only the nearest neighbours are listed, so longer bonds may be left out.", "The remaining notes are on the crystal's structure and ground state.", "In a wide-gap oxide of Ti, V, Nb, Ta, Mo or W, the gap in r²SCAN is typically 0 to 15% below the measured edge of absorption, by our tests.", "With spin–orbit coupling a gap in r²SCAN is usually too narrow, so it needn't be nearer the real one than the gap without."], "caution": "Some of these results are doubtful; see the notes after them.", "structure": {"cell": {"a": 5.054, "b": 5.426, "c": 5.232, "beta": 96.04}, "sites": [["Lu", "2e", 0, 0.231, 0.25], ["Ta", "2f", 0.5, 0.6968, 0.25], ["O", "4g", 0.2476, 0.0832, 0.595], ["O", "4g", 0.2669, 0.4328, -0.001]], "relaxed_in": "r²SCAN", "starting_structure": "a calculated one from the Materials Project"}, "values": {"host_band_gap_eV": 5.75, "stable_charges": [5, 4, 3, 2, 1, 0, -1], "transition_levels": [{"charges": "+5/+4", "above_valence_band_eV": 3.04, "below_conduction_band_eV": 2.71}, {"charges": "+4/+3", "above_valence_band_eV": 3.1, "below_conduction_band_eV": 2.65}, {"charges": "+3/+2", "above_valence_band_eV": 3.62, "below_conduction_band_eV": 2.13}, {"charges": "+2/+1", "above_valence_band_eV": 3.8, "below_conduction_band_eV": 1.95}, {"charges": "+1/0", "above_valence_band_eV": 4.42, "below_conduction_band_eV": 1.33}, {"charges": "0/-1", "above_valence_band_eV": 4.73, "below_conduction_band_eV": 1.02}]}, "ground_state": {"method": "r²SCAN", "program": "our DFT code", "energy_above_hull_meV_per_atom": 0, "magnetic_order": "none"}, "notes_on_the_results": {"notes": ["VASP then ran HSE06 on seven of the defect's structures and on the perfect cell, with the atoms held. Those are the states that were stable in r²SCAN or might become so, and the hybrid hasn't tested any other charge. The valence-band top is the perfect cell's highest level, moved by r²SCAN's step from its k-point to the true top, and the gap of 5.8 eV is HSE06's by our DFT code. These values leave out spin–orbit coupling, which narrows the ground state's gap by 0.10 eV.", "As the Fermi level rises through the gap, the defect's charge goes from +5 to +4, then +3, then +2, then +1, then 0, then −1. (+5/+4) lies 3.04 eV above the valence-band top and 2.71 eV below the conduction-band bottom. (+4/+3) lies 3.10 eV above the valence-band top and 2.65 eV below the conduction-band bottom. (+3/+2) lies 3.62 eV above the valence-band top and 2.13 eV below the conduction-band bottom. (+2/+1) lies 3.80 eV above the valence-band top and 1.95 eV below the conduction-band bottom. (+1/0) lies 4.42 eV above the valence-band top and 1.33 eV below the conduction-band bottom. (0/−1) lies 4.73 eV above the valence-band top and 1.02 eV below the conduction-band bottom.", "Counting from the valence-band top, the study from r²SCAN's energies, in the same gap, has (+5/+4) at 3.01 eV; (+4/+3) at 3.12 eV; (+3/+2) at 3.57 eV; (+2/+1) at 3.67 eV; (+1/0) at 4.40 eV; (0/−1) at 4.69 eV.", "At a charge of +3, it has 6 O at 1.92 to 2.25 Å. At a charge of +2, with one unpaired electron and 81% of the atoms' spin on two Ta, it has 6 O at 1.96 to 2.27 Å. At a charge of +4, with one unpaired electron and 83% of the atoms' spin on two Ta, it has 6 O at 1.91 to 2.14 Å. At a charge of +1, it has 7 O at 2.10 to 2.37 Å. At a charge of +5, it has 6 O at 1.90 to 2.01 Å.", "Where Ta has a partly filled d or f shell, its levels are less sure, since its structures and spins are r²SCAN's, and a hybrid too can misplace such a shell. At a charge of +5 the correction for the cell's size is 3.2 eV. It takes the charge as a point, and hasn't been tested here at so high a charge, so what rests on that state is less sure than usual.", "The charges +4 and +2 are stable by 0.09 eV at most, which is within this method's error, so they may not all be stable. In such a compound of Ta, HSE06's gap may be too wide as well as too narrow, and the levels' depths err with it."]}, "run_times": {"this_property": ["Our DFT code, r²SCAN single point (12 atoms, 72 k-points): 11 s on 4 vCPUs (Intel Xeon).", "Our DFT code, HSE06 single point with band energies (12 atoms, 40 k-points, bands at 5 k-points): 46 s on 16 vCPUs (AMD EPYC).", "Our DFT code, r²SCAN single point with band energies (12 atoms, 126 k-points, bands at 4 k-points): 14 s on 4 vCPUs (Intel Xeon Platinum 8259CL).", "Our DFT code, r²SCAN DFPT Γ-point phonons, permittivity and Born charges with their ground state (12 atoms, 72 k-points, further k-points of its own for the field's response): 4 s on one H100 GPU.", "pydefect, finite-size charge corrections, 28 runs: 2 to 4 s each on 4 vCPUs, summing to 62 s.", "Its runs, timed or not, include those on the perfect crystal, and the semilocal search for the defect's structures."]}}